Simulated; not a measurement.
{"formula": "K3Er2TmO6", "space_group": "C2/m", "property": "Bader charges", "method": {"name": "r²SCAN, with Bader's analysis of the density", "program": "our DFT code", "known_error": "In our tests on ten compounds of lanthanides with 4f in the core, our DFT code's charge on the lanthanide was 0.03 to 0.08 e higher than VASP's, and no other element's differed by more."}, "notes": ["A Bader charge is not an oxidation state: in a salt it's usually smaller, and in an alloy it also counts how the atoms share the space.", "Our own script averages the atoms' charges, and gives any maximum of the density on a bond between two like atoms of a non-metal or metalloid to those atoms.", "The remaining notes are on the crystal's structure and ground state.", "Er and Tm are calculated as trivalent, with their 4f electrons held in the core, so those moments and levels are left out. Their PAW files are pslibrary's, regenerated with an added f projector that was set by agreement with VASP.", "Tm's empty 4f level may really lie below the conduction band, and narrow the gap.", "The gap in r²SCAN is usually too narrow, unless a real 4f level lies inside it."], "structure": {"cell": {"a": 5.891, "b": 10.204, "c": 6.484, "beta": 107.63}, "sites": [["K", "2a", 0, 0, 0], ["K", "4g", 0, 0.3335, 0], ["Er", "4h", 0, 0.1667, 0.5], ["Tm", "2d", 0, 0.5, 0.5], ["O", "4i", 0.2296, 0, 0.6841], ["O", "8j", 0.2273, 0.3341, 0.6842]], "relaxed_in": "r²SCAN", "starting_structure": "a calculated one from the Alexandria database"}, "values": {"mean_charges_e": {"K": 0.81, "Er": 2.12, "Tm": 2.13, "O": -1.47}, "mean_basin_volumes_Å3": {"K": 18.1, "Er": 12.9, "Tm": 12.6, "O": 15.5}}, "ground_state": {"method": "r²SCAN", "program": "our DFT code", "energy_above_hull_meV_per_atom": 0, "magnetic_order_without_4f_moments": "none"}, "run_times": {"this_property": ["Our DFT code, r²SCAN single point with Bader charges (12 atoms, 245 k-points): 25 s on 4 vCPUs (Intel Xeon)."]}}